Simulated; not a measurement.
{"formula": "Cs2Pa3UO12", "space_group": "R-3m", "property": "orbital make-up of the electronic states", "method": {"name": "r²SCAN, with Löwdin's projections of the states", "program": "our DFT code", "known_error": "In our tests on 61 crystals, our DFT code and VASP agreed within 0.05 eV on a centre and 1 point on a share nine times in ten, but another choice of orbitals often changes a share by 10 to 60% of itself, and typically moves a centre by 0.1 eV, or by 0.3 for an early metal's d and 0.7 for a metal's p."}, "notes": ["Our DFT code projects the states on free atoms' orbitals, made orthogonal by Löwdin's method, and our own script averages over energy, so counts and shares are approximate.", "A shell's centre is the mean energy of the middle 80% of its filled states, over all its element's atoms, and its marks are the means around their 10% and 90% points. Its count includes its share of the bonds, so a formally empty shell has one too.", "What a shell has below the lowest energy that is counted, as in the 2s bands of N, O and F, is left out, so its count can be short.", "Energies are from the Fermi level, and states are counted down to −12 eV, or −17 for Cs 5p. A shell may have gaps between its marks, so its centre is a mean and needn't be a level. Weight in a distant band can pull a mark far out, and the centre too.", "In reality the 5f states of Pa and U are much changed by spin–orbit coupling and by correlation, which are left out, so their figures are only a rough guide.", "Densities of states are of both spins, and are converged to about 5%, except beside narrow peaks and in dips. Those at the Fermi level are averaged over about 0.1 eV, so beside a steep edge they take in its tail.", "The empty d shell of Cs isn't projected on, though those of Ca, Sr and Ba are. So the other atoms' figures take in part of that weight, and can read up to about a fifth higher than they would beside one of those three.", "The rest of the states lies in shells that aren't named, such as most elements' outer s, or in no orbital, as between the atoms. Most metals' empty p shells aren't projected on, so their neighbours' counts and shares take in part of that weight.", "The d shells of Pa and U are wide enough to take in part of the neighbours' states, so their weight in the filled states and at the Fermi level can be too high.", "These states are calculated without spin–orbit coupling, which would split Cs 5p.", "The remaining notes are on the crystal's structure and ground state.", "Few compounds of Pa have been made, so a missing competing phase is likelier than usual.", "Without a U, r²SCAN can turn an insulating oxide or halide with moments into a metal.", "r²SCAN can give a metal moments that are too large, or that the real one lacks, and can choose the wrong order."], "caution": "The crystal's structure or ground state is in some doubt; see the notes after the results.", "values": {"filled_shells": {"Cs 5p": {"electrons_per_atom": 6.0, "centre_eV": -6.79, "lower_mark_eV": -6.9, "upper_mark_eV": -6.7}, "Pa 6d": {"electrons_per_atom": 1.6, "centre_eV": -2.74, "lower_mark_eV": -3.7, "upper_mark_eV": -1.5}, "Pa 5f": {"electrons_per_atom": 1.5, "centre_eV": -1.51, "lower_mark_eV": -2.6, "upper_mark_eV": -0.3}, "U 6d": {"electrons_per_atom": 1.7, "centre_eV": -2.96, "lower_mark_eV": -3.8, "upper_mark_eV": -1.8}, "U 5f": {"electrons_per_atom": 2.4, "centre_eV": -1.73, "lower_mark_eV": -2.7, "upper_mark_eV": -0.5}, "O 2p": {"electrons_per_atom": 4.6, "centre_eV": -1.77, "lower_mark_eV": -3.3, "upper_mark_eV": -0.3}}, "states_at_the_fermi_level_per_eV_per_atom": 0.53, "mean_states_per_eV_per_atom_in_ranges_from_the_fermi_level": {"−1.5 to 0 eV": 1.01, "−0.3 to 0 eV": 1.07, "0 to 0.3 eV": 0.19, "0 to 1.5 eV": 0.039}, "shares_at_the_fermi_level_percent": {"O 2p": 82, "Pa 5f": 7, "U 5f": 3, "the rest": 7}, "states_at_the_fermi_level_per_eV_per_atom_of_its_element": {"Pa 6d": 0.013, "Pa 5f": 0.23, "U 6d": 0.006, "U 5f": 0.27, "O 2p": 0.65}}, "structure": {"cell": {"a": 8.013, "c": 19.675}, "sites": [["Cs", "6c", 0, 0, 0.3758], ["Pa", "9d", 0.5, 0, 0.5], ["U", "3a", 0, 0, 0], ["O", "18h", 0.1231, 0.8769, 0.9405], ["O", "18h", 0.1278, 0.8722, 0.1901]], "relaxed_in": "r²SCAN", "starting_structure": "a calculated one from the Alexandria database"}, "ground_state": {"method": "r²SCAN", "program": "our DFT code", "energy_above_hull_meV_per_atom": 70, "magnetic_order": "ferromagnetic", "kind_of_order_is_decided_in_this_method": false}, "notes_on_the_results": {"notes": ["Within 1.5 eV of the Fermi level the density of states, per eV and atom and averaged over about 0.1 eV, is highest (1.26) at −0.35 eV. Within 1.5 eV of the Fermi level it is lowest (0.000) at +1.25 eV.", "The remaining notes are on the crystal's structure and ground state.", "The magnetic order is undecided, since the lowest states are too close to rank with confidence.", "The ground state's Fermi level lies about 0.2 eV below a gap of about 2.2 eV, with 1 hole between them for every 18 atoms.", "Spin–orbit coupling takes the ground state's density of states at the Fermi level from 0.53 to 0.66 per eV per atom."]}, "run_times": {"this_property": ["Our DFT code, r²SCAN single point with density of states (18 atoms, 6×6×6 k-mesh, 10×10×10 k-mesh for the density of states, spin-polarised): 2.3 min on 16 vCPUs (Intel Xeon)."]}}